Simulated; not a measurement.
{"material": "amorphous Sb₄₅Se₅₅", "family": "infrared chalcogenide glasses", "design": {"base": "Se", "second": "Sb", "second_percent": 45, "third": null, "third_percent": 0, "fourth": null, "fourth_percent": 0}, "nominal_atomic_percent": {"Sb": 45.0, "Se": 55.0}, "method": "One cell of this glass, which learned potentials quenched from the melt and DFT then relaxed. One cell's values scatter about the glass's. The melts were cooled under a load, which was chosen to bring six trial glasses near their measured densities. So fast a quench leaves more disorder than a real glass has, and the composition may really crystallise or unmix. VASP then calculated the cells in r²SCAN+rVV10 at one k-point, without spin. A cell counts as relaxed if no force is over 0.15 eV/Å. A learned potential proposes how the ions follow a strain or a field, and directions in which it slides are pinned. That can leave one cell's modulus a fifth too high. The moduli are Voigt's averages, an upper bound. Neighbours are counted within 0.4 Å of the sum of their covalent radii but not across four-membered rings, and their means are over the atoms. The mean bond length averages each kind of bond's median. The formation energy is from the elements' crystals and molecules, whose runs had their own cutoff and k-meshes, with no correction. The electrons' responses are plain r²SCAN's. The spectrum is of independent electrons on a finer mesh, with the empty bands raised by HSE06's shift. Tauc's line is fitted where α is 100,000 to 400,000 per cm. The index is at 1550 nm, from that spectrum alone. The index leaves out the defects' absorption, below the Tauc gap or under 0.25 eV in r²SCAN. A nearly gapless cell's index can be a fifth from the others'.", "check_against_measurements": {"summary": "Against measurements on chalcogenide films and glasses, this method's mean error, and its root-mean-square error in a change, were: density 3% low and 4% (32 cases, and 1 with no value); Young's modulus 14% low and 20% (32 cases); index 7% high and 11% (18 cases); dielectric constant κ 4% high and 24% (8 cases, and 2 with no value); Tauc gap 22% low and 29% (27 cases). Over amorphous materials of all sorts, they were 1% high and 2% for 50 bond lengths, and 1% high and 13% for 53 coordination numbers. Between like materials the Tauc gap did no better than predicting no change. There were too few cases to judge dielectric constant κ. No formation energy or thermal conductivity was compared.", "properties": {"density": {"bar": "met", "least_change_taken_as_resolved": "10%"}, "Young's modulus": {"bar": "missed, with an error in a change of 20%, against a bar of 13% and 44% for predicting no change", "least_change_taken_as_resolved": "22%"}, "refractive index": {"bar": "missed, with an error in a change of 11%, against a bar of 3.5% and 22% for predicting no change", "least_change_taken_as_resolved": "13%"}, "mean bond length": {"bar": "missed, with an error in a change of 2.7% among films, against a bar of 2% and 22% for predicting no change", "least_change_taken_as_resolved": "4%"}, "mean coordination number": {"bar": "missed, with an error in a change of 13% (15% among films), against a bar of 10% and 69% for predicting no change", "least_change_taken_as_resolved": "17%"}}, "failed": {"Tauc gap, between like materials": "an error in a change of 29%, against a bar of 9% and 24% for predicting no change"}}, "atoms_in_the_cell": {"Sb": 44, "Se": 54}, "density_g_per_cm3": 5.249, "youngs_modulus_gpa": 19.335, "mean_coordination": 2.612, "mean_bond_length_angstrom": 2.669, "formation_energy_ev_per_atom": -0.158, "static_dielectric_constant": 26.684, "refractive_index": 3.504, "tauc_gap_ev": 1.117, "bulk_modulus_gpa": 15.153, "shear_modulus_gpa": 7.51, "electronic_dielectric_constant": 11.185, "hse06_gap_between_levels_at_gamma_ev": 1.14, "failures": [], "structure_from_the_learned_potential": {"cubic_cell_side_angstrom": 14.267, "positions_angstrom": {"Sb": [[14.148, 13.546, 0.931], [6.588, 1.538, 0.441], [3.45, 10.951, 10.503], [6.725, 10.819, 5.722], [9.293, 8.267, 10.711], [3.154, 5.776, 10.537], [6.827, 14.165, 8.252], [8.921, 13.817, 2.767], [6.827, 12.146, 12.928], [2.011, 3.081, 7.631], [13.216, 4.224, 4.77], [2.391, 0.775, 10.972], [13.141, 9.965, 10.253], [9.823, 9.404, 3.755], [10.158, 6.669, 0.438], [13.919, 7.776, 1.96], [13.902, 12.395, 7.43], [7.145, 9.941, 9.656], [8.041, 7.134, 4.033], [4.513, 2.853, 10.969], [3.597, 9.742, 3.11], [11.475, 1.65, 13.869], [14.049, 11.076, 3.769], [8.908, 1.917, 8.299], [3.881, 8.831, 7.564], [8.164, 8.32, 13.478], [5.662, 5.258, 14.218], [13.65, 5.695, 12.874], [2.865, 12.791, 5.839], [13.174, 6.497, 8.246], [11.414, 9.095, 1.359], [9.059, 10.882, 0.035], [3.309, 12.259, 13.884], [2.199, 8.479, 13.03], [3.108, 6.188, 4.742], [1.918, 4.218, 1.598], [11.247, 4.288, 8.613], [9.921, 4.458, 5.669], [9.995, 12.373, 7.535], [4.066, 0.627, 2.937], [12.542, 2.219, 10.284], [12.227, 0.677, 3.904], [8.472, 3.991, 11.823], [5.744, 5.072, 7.341]], "Se": [[11.112, 6.121, 12.31], [5.204, 10.044, 12.374], [6.286, 7.605, 0.897], [8.8, 0.065, 0.138], [10.441, 10.341, 11.735], [6.885, 1.813, 11.362], [12.952, 6.67, 5.619], [1.61, 7.912, 10.524], [1.326, 3.904, 10.051], [3.146, 6.014, 7.709], [4.555, 12.058, 3.954], [1.827, 0.566, 8.438], [5.598, 7.863, 9.254], [8.847, 5.163, 9.475], [12.585, 13.719, 13.103], [5.163, 8.217, 5.378], [2.539, 5.669, 13.225], [10.327, 1.51, 11.382], [12.257, 12.332, 9.491], [5.662, 12.648, 0.915], [10.923, 0.585, 7.267], [13.213, 5.345, 1.21], [13.924, 8.502, 13.685], [8.578, 12.878, 9.691], [13.561, 2.925, 12.67], [7.906, 10.676, 2.515], [3.096, 6.531, 2.081], [4.247, 3.107, 2.0], [10.038, 1.891, 3.258], [1.364, 11.144, 12.04], [7.815, 2.998, 6.18], [4.82, 2.727, 8.381], [3.854, 0.932, 5.542], [2.168, 0.312, 0.083], [7.852, 3.817, 0.605], [13.529, 2.975, 6.992], [1.53, 3.851, 4.264], [1.929, 10.735, 1.314], [12.451, 10.935, 5.835], [5.085, 4.486, 4.892], [7.871, 13.294, 5.941], [5.016, 11.41, 7.602], [4.387, 13.363, 10.954], [0.887, 13.411, 4.079], [6.645, 1.272, 3.101], [6.525, 5.781, 11.82], [8.462, 9.708, 7.396], [11.57, 8.511, 8.607], [11.542, 12.804, 2.609], [8.869, 6.661, 6.493], [0.834, 10.343, 8.406], [13.596, 1.683, 1.815], [1.737, 9.627, 4.923], [9.508, 5.187, 3.191]]}}, "structure_relaxed_by_dft": {"cubic_cell_side_angstrom": 14.492, "positions_angstrom": {"Sb": [[14.298, 13.752, 0.948], [6.786, 1.673, 0.358], [3.366, 10.946, 10.66], [7.031, 11.105, 5.902], [9.424, 8.461, 10.894], [3.274, 5.89, 10.657], [7.109, 0.026, 9.055], [9.036, 14.059, 2.82], [6.751, 12.381, 12.919], [2.14, 3.144, 7.752], [13.588, 4.217, 4.944], [2.389, 0.762, 10.974], [13.267, 9.932, 10.371], [9.416, 9.407, 3.64], [10.004, 6.865, 0.526], [13.813, 7.895, 2.047], [14.343, 12.207, 7.534], [7.297, 10.247, 9.844], [7.758, 6.96, 3.779], [4.712, 2.659, 11.086], [3.896, 10.094, 3.099], [11.663, 1.805, 14.152], [14.465, 11.158, 3.763], [9.127, 2.032, 8.524], [4.113, 9.075, 7.617], [8.148, 8.512, 13.596], [5.777, 5.344, 13.966], [14.001, 5.688, 13.254], [3.011, 13.083, 5.769], [13.564, 6.569, 8.387], [11.314, 9.274, 1.418], [8.908, 11.114, 14.452], [3.291, 12.556, 14.018], [2.065, 8.729, 13.451], [3.179, 6.353, 4.936], [1.898, 4.412, 1.721], [11.799, 4.234, 8.722], [9.803, 4.648, 5.817], [10.157, 12.633, 7.653], [4.168, 0.838, 2.84], [13.039, 2.351, 10.636], [12.372, 0.462, 4.071], [8.977, 4.38, 11.875], [6.029, 4.981, 7.55]], "Se": [[10.934, 6.104, 12.705], [5.143, 10.273, 12.62], [6.084, 7.725, 0.503], [9.035, 0.253, 0.184], [10.802, 10.367, 11.93], [6.914, 1.327, 11.453], [13.184, 6.651, 5.776], [1.617, 7.888, 10.934], [1.483, 3.91, 10.218], [3.388, 6.1, 8.073], [4.812, 12.403, 3.976], [1.797, 0.611, 8.458], [5.836, 8.123, 9.317], [9.534, 5.437, 9.549], [12.69, 14.07, 13.376], [5.195, 8.37, 5.293], [2.107, 5.663, 13.698], [10.688, 1.849, 11.613], [12.66, 12.347, 9.543], [5.674, 13.177, 0.663], [11.038, 0.656, 7.473], [13.243, 5.435, 1.305], [13.992, 8.713, 14.063], [9.05, 13.044, 10.019], [13.97, 2.986, 13.091], [7.674, 10.885, 2.302], [3.147, 6.67, 2.344], [4.286, 3.316, 1.928], [10.188, 1.774, 3.623], [1.314, 11.124, 12.293], [7.81, 2.962, 6.388], [4.964, 2.616, 8.513], [3.863, 1.049, 5.439], [2.031, 0.328, 0.07], [7.882, 4.12, 0.442], [13.949, 2.906, 7.136], [1.633, 3.967, 4.478], [2.101, 10.973, 1.305], [12.824, 11.01, 5.789], [5.117, 4.565, 5.133], [8.111, 13.483, 6.121], [5.159, 11.576, 7.653], [4.243, 13.396, 10.975], [0.982, 13.534, 4.059], [6.758, 1.488, 2.983], [6.791, 5.902, 11.633], [8.669, 9.933, 7.639], [11.776, 8.444, 8.743], [11.53, 12.889, 2.763], [8.412, 6.781, 6.326], [0.87, 10.076, 8.513], [13.696, 1.578, 1.993], [1.994, 9.894, 4.909], [9.634, 5.149, 3.312]]}}, "run_times": ["melt and quench on a learned NEP in LAMMPS, and an anneal on PET-MAD-S 1.6, 6 runs (98 to 102 atoms): 977 to 1,271 s each on 4 vCPUs (AMD EPYC).", "r²SCAN+rVV10 relaxation in VASP, 6 runs (98 to 102 atoms): 710 to 2,126 s each on 16 vCPUs (AMD EPYC, Intel Xeon).", "r²SCAN response to a field in VASP, 4 runs (98 to 102 atoms): 1,260 to 3,046 s each on 16 vCPUs (AMD EPYC, Intel Xeon).", "r²SCAN+rVV10 force constants in VASP, 4 runs (98 to 102 atoms): 444 to 762 s each on 16 vCPUs (AMD EPYC, Intel Xeon).", "r²SCAN+rVV10 elastic constants in VASP, 6 runs (98 to 102 atoms): 619 to 2,160 s each on 16 vCPUs (AMD EPYC, Intel Xeon).", "HSE06 levels in VASP, 4 runs (98 to 102 atoms): 170 to 281 s each on 16 vCPUs (AMD EPYC).", "r²SCAN optical spectrum in VASP, 4 runs (98 to 102 atoms): 581 to 707 s each on 16 vCPUs (AMD EPYC)."]}